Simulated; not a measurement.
{"formula": "La3Pt5Si", "space_group": "Imma", "property": "optical response and colour of a metal", "method": {"name": "r²SCAN", "program": "dft", "known_error": "In our tests on 21 metals, its reflectance near 633 nm missed the measured one by 4 percentage points in the median, but by 19 to 28 in copper, TiN and AuAl₂, and in an earlier test by 38 in VN."}, "notes": ["The spectrum is that of independent particles, without local fields or spin–orbit coupling. The free electrons' damping isn't calculated, but taken as 0.1 eV. The transitions between bands are smeared by 0.1 eV, and their lifetimes, which would smooth peaks and dips, are left out.", "A reflectance is a flat surface's at normal incidence, and the colour is that of its mirror reflection in daylight. They and ε are means over polarisations. The film is free-standing and has that mean ε, and the sunlight is AM1.5G. The sphere is far smaller than the wavelength, and a value for a range is a mean over photon energy.", "r²SCAN misplaces the f levels of La, so the transitions from or to them are unreliable.", "The lowest plasmon is taken as the first energy at which ε₁ rises through zero with an ε₂ under 2, or under 5 if that zero is sharp. The strongest peak of energy loss can lie far higher. Over 8 eV ε₁ often grazes zero, so the plasmon can be many eV wide, and another zero could have counted. Its energy hasn't been tested against measurement."], "structure": {"cell": {"a": 7.499, "b": 13.181, "c": 7.62}, "sites": [["La", "4e", 0, 0.25, 0.631], ["La", "8h", 0, 0.0487, 0.2746], ["Pt", "4c", 0.25, 0.25, 0.25], ["Pt", "16j", 0.1981, 0.1095, 0.936], ["Si", "4e", 0, 0.25, 0.0395]], "relaxed_in": "r²SCAN", "starting_structure": "a guess, made by putting other elements into another crystal's structure, and relaxing or resizing it with learned potentials"}, "values": {"unscreened_plasma_energy_of_free_electrons_eV": 2.6, "least_unscreened_plasma_energy_over_polarisations_eV": 2.26, "polarisation_of_plasmon_and_onset": "along a", "lowest_plasmon_eV": 12.35, "interband_onset_eV": null, "reflectance_percent": {"450 nm": 49, "550 nm": 51, "633 nm": 52, "650 nm": 53}, "permittivity_at_633_nm": {"ε1": 2.0, "ε2": 19}, "interband_ε2": {"0.5 eV": 62, "0.75 eV": 42, "1 eV": 36, "1.25 eV": 28, "1.5 eV": 23, "2 eV": 19, "3 eV": 13, "5 eV": 10}, "colour_CIELAB": {"L*": 76, "a*": 0, "b*": 2, "C*": 2}, "sunlight_absorbed_by_an_opaque_piece_percent": 45, "daylight_through_a_10_nm_film_percent": 24, "width_of_hyperbolic_range_eV": 0.0, "absorption_of_a_small_sphere_in_water_um2_per_um3": {"400 to 700 nm": 15, "700 to 1350 nm": 5.2}, "mean_interband_ε2_from_800_to_2500_nm": 36}, "ground_state": {"method": "r²SCAN", "program": "dft", "energy_above_hull_meV_per_atom": 16, "magnetic_order": "none"}, "notes_on_the_results": {"notes": ["The free electrons' plasma energy is 2.60 eV (3.1 along a, 2.4 along b and 2.3 along c). The plasmon is given for light polarised along a, where the crystal conducts best. That polarisation's ε₁ first rises through zero at 0.82 eV, but with an ε₂ of 32 that is too damped to count as a plasmon. The lowest zero that is sharp, or has little loss, is the plasmon at 12.35 eV.", "For light polarised along a, the ε₂ of the transitions between bands is already over 1 at 0.3 eV, the lowest energy that is looked at, so no onset is given. A clear window, in which it stays under 1 just above the plasmon, is looked for only where the plasmon lies under 5 eV.", "At 633 nm, depending on the polarisation, it reflects 53% along a, 52% along b and 50% along c, a contrast of 4 points by the unrounded values.", "The absorption of a small sphere of it in water has no strong, clear peak between 0.5 and 5 eV, but rises to 49 μm² per μm³ by 5 eV. The sphere's plasmon needs ε₁ near −3.5 and a small ε₂.", "From 0.3 eV, the lowest energy that is looked at, to 1.94 eV, ε₁ is negative for one polarisation and positive for another, and that is the widest of several such stretches. But to count as hyperbolic it has to be larger in size than ε₂ in both, and no such range is 0.05 eV wide. Within that stretch it comes nearest at 1.24 eV, where ε is 4.2 + 23i along a, −5.5 + 31i along b and −2.1 + 33i along c."]}, "run_times": {"this_property": ["r²SCAN single point with independent-particle optics (18 atoms, 180 k-points, 90-point k-mesh for the optics, 358 bands, k·p interpolation between the k-points): 3.2 min on 16 vCPUs (Intel Xeon)."]}}